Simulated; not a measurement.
{"formula": "Y6Sn2SbTe3", "space_group": "C2/m", "property": "plasma frequency and Fermi velocity", "method": {"name": "r²SCAN+rVV10", "program": "The DFT code and BoltzTraP2 26.3.1", "known_error": "In our tests on 28 metals, its plasma frequencies missed the measured ones by 13% in the median and were mostly too high, most of all in the magnets Fe and FeSn, at 1.7 and 2.6 times the measured."}, "notes": ["BoltzTraP2 interpolated the bands from 1171 irreducible k-points. The sums over the Fermi surface are at 300 K, without spin–orbit coupling. The plasma frequency is Drude's, unscreened. All electrons are taken to have one mean free path λ, which isn't calculated. Correlations that make electrons heavier are left out."], "values": {"plasma_frequency_eV": 2.99, "rms_fermi_velocity_1e5_m_per_s": 7.09, "resistivity_times_mean_free_path_1e-16_ohm_m2": 39.6, "lowest_plasma_frequency_eV": 2.8, "highest_plasma_frequency_eV": 3.12, "resistivity_times_mean_free_path_along_best_axis_1e-16_ohm_m2": 35.9, "resistivity_times_mean_free_path_along_worst_axis_1e-16_ohm_m2": 46.6}, "structure": {"cell": {"a": 19.094, "b": 4.375, "c": 8.763, "beta": 103.32}, "sites": [["Y", "4i", 0.1649, 0, 0.0936], ["Y", "4i", 0.1699, 0, 0.575], ["Y", "4i", 0.4953, 0, 0.7547], ["Sn", "4i", 0.3334, 0, 0.6672], ["Sb", "2a", 0, 0, 0], ["Te", "2c", 0, 0, 0.5], ["Te", "4i", 0.3347, 0, 0.1663]], "relaxed_in": "r²SCAN+rVV10", "starting_structure": "a calculated one from the Alexandria database"}, "ground_state": {"method": "r²SCAN+rVV10", "program": "dft", "energy_above_hull_meV_per_atom": 0, "magnetic_order": "none"}, "notes_on_the_results": {"notes": ["The plasma frequency is 3.12 eV along b, 3.05 at 10° from the normal to the ab plane and 2.80 at 10° from a, with a root mean square of 2.99. On their own k-mesh, these sums have 0.20 states per eV and atom at the Fermi level.", "The resistivity times λ is 35.9 × 10⁻¹⁶ Ω m² along b, 38.0 at 7° from the normal to the ab plane and 46.6 at 7° from a, with a harmonic mean of 39.6."]}, "run_times": {"this_property": ["r²SCAN+rVV10 single point with band energies, 7 runs (12 atoms, 135 k-points): from 17 s (bands at 69 k-points) to 73 s (bands at 1,171 k-points) on 16 vCPUs (AMD EPYC), summing to 4.0 min.", "BoltzTraP2, band interpolation and Boltzmann transport, 4 runs (12 atoms, 5 bands): from 4 s (69 irreducible k-points) to 10 s (1,171 irreducible k-points) on 4 vCPUs (AMD EPYC), summing to 25 s.", "Together these used 65 vCPU-minutes."]}}